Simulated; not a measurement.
{"formula": "CaTa4O11", "space_group": "P6_322", "property": "core-level binding energy in X-ray photoemission", "of": {"line": "O 1s"}, "method": {"name": "HSE06 without the valence electrons' spin–orbit coupling, with a core electron taken out of one atom in a supercell of 96 atoms, and the valence electrons relaxed (ΔSCF)", "program": "dft", "known_error": "In our tests without moments, this calculation in HSE06 missed 25 measured lines of B to Ti by 0.45 eV on average, mostly on the low side."}, "notes": ["The hole leaves the supercell charged. The DFT code adds 0.40 eV for its periodic images, with the electrons' permittivity of 4.7 to 4.9 that it gives in r²SCAN.", "Counted from the valence band's top, an energy tells as much of that top as of the atom's charge, and a spectrum that is counted from the Fermi level would lie higher.", "The sites of O are numbered as the structure lists them, and a value without a site is the mean over its atoms.", "The energies are the calculation's own, with no measured line to set their scale. In the supercell, the DFT code's search for a lower state of the electrons was off. Satellites, vibrations and surfaces are left out.", "The remaining notes are on the crystal's structure and ground state.", "In a wide-gap oxide of Ti, V, Nb, Ta, Mo or W, the gap in r²SCAN is typically 0 to 15% below the measured edge of absorption, by our tests.", "With spin–orbit coupling a gap in r²SCAN is usually too narrow, so it needn't be nearer the real one than the gap without."], "structure": {"cell": {"a": 6.222, "c": 12.287}, "sites": [["Ca", "2c", "1/3", "2/3", 0.25], ["Ta", "2d", "1/3", "2/3", 0.75], ["Ta", "6g", 0.6414, 0, 0], ["O", "4f", "1/3", "2/3", 0.034], ["O", "6g", 0.2457, 0, 0], ["O", "12i", 0.0545, 0.4343, 0.6557]], "relaxed_in": "r²SCAN", "starting_structure": "a measured one from the Crystallography Open Database"}, "values": {"binding_energy_from_the_valence_band_top_eV": 526.48, "binding_energy_from_the_valence_band_top_by_site_eV": {"O1": 526.86, "O2": 526.45, "O3": 526.37}, "counted_from": "the valence band's top"}, "ground_state": {"method": "r²SCAN", "program": "dft", "energy_above_hull_meV_per_atom": 0, "magnetic_order": "none"}, "notes_on_the_results": {"notes": ["The same calculation in plain r²SCAN gives a mean of 527.85 eV. Part of that difference is the core's own, and alike in all of the element's crystals."]}, "run_times": {"this_property": ["HSE06 single point (32 atoms, 24 k-points): 49 s on 16 vCPUs (AMD EPYC).", "r²SCAN DFPT permittivity and Born charges with their ground state (32 atoms, 32 k-points, further k-points of its own for the field's response): 32 s on 16 vCPUs (AMD EPYC).", "pydefect, image-charge correction: 3 s on 4 vCPUs (AMD EPYC).", "HSE06 ΔSCF core-level binding energy from a ground state and a spin-polarised core-hole run, 3 runs (96 atoms, 2×2×2 k-mesh): 30 to 96 min each on 32 vCPUs, summing to 2.6 h.", "r²SCAN single point (32 atoms, 24 k-points): 20 s on 4 vCPUs (AMD EPYC).", "r²SCAN ΔSCF core-level binding energy from a ground state and a spin-polarised core-hole run, 3 runs (96 atoms, 2×2×2 k-mesh): 1.7 to 3.1 min each on 16 vCPUs (AMD EPYC), summing to 7.6 min.", "Together these used 86 vCPU-hours."]}}